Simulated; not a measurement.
{"material": "amorphous Ca₀.₇Al₀.₃O₁.₁₅ on 4H-SiC", "family": "amorphous insulators on GaN and silicon carbide", "design": {"channel": "4H-SiC", "host": "Ca", "guest": "Al", "share": 0.3, "nitrogen": 0}, "what": "one periodic stack of amorphous Ca₀.₇Al₀.₃O₁.₁₅ and 4H-SiC(0001), with two interfaces", "formula": "Al16Ca37C120H24O73Si120", "method": "Quenched from the melt with the learned potential PET-MAD, and partly relaxed in r²SCAN with the channel's inner planes held. The barriers use this stack's line-up, HSE06 edges for the channel, and dielectric-dependent PBE0 edges for the vibrating glass. The channel is two mirrored halves, whose backs are capped with hydrogen and face each other across a gap.", "check_against_measurements": {"summary": "Barriers for holes were compared with 18 photoemission values from three groups, mostly of simple oxides on GaN. A change of insulator within one group's values was 0.63 eV off, against 1.03 eV for predicting no change, but among the metal oxides alone it was hardly better than predicting no change. Barriers for electrons failed the same check (1.6 eV off, no better than no change), and oxynitrides, the interface's own dipole and the other properties are unchecked.", "properties": {"barrier for holes": {"bar": "missed, with an error in a change of 0.63 eV, where 0.5 was allowed and predicting no change gives 1.03", "least_change_taken_as_resolved": "0.65 eV"}}, "failed": {"barrier for electrons": "an error in a change of 1.63 eV, against a bar of 0.50 and 1.60 for predicting no change"}}, "known_limit": "Against 12 measured cases on GaN and SiC, ten of this method's conduction edges were within about 0.8 eV, as often high as low. MgO's was about 3 eV too low, and that of an oxide of Al and Ti 1.5 eV too high. So a change in the barrier for electrons between insulators was no better than predicting none.", "caveats": ["By our own rule, a cell is partly crystallised if its cations' strongest Bragg peak is over half a perfect crystal's. Glassy ones have 0.15 to 0.4 of it, and some lie between.", "The hybrid's gaps of these glasses can miss those of real films by about 2 eV either way. Silica's is 9.9 eV against a measured 8.9 (Afanas'ev and Stesmans, 2000), and MgO's barriers on GaN are 2.3 eV for holes and 0.1 for electrons, against a measured 1.2 and 2.8 (Supardan and colleagues, 2019)."], "quench_ps": 14.1, "partly_crystallised": false, "strongest_bragg_peak_of_the_cations": 0.237, "barriers_ev": {"electrons": 0.995, "holes": 1.562}, "r2scan_gap_at_one_k_point_ev": 1.485, "largest_force_left_ev_angstrom": 0.188, "structure_from_learned_potential": {"lattice_angstrom": [[9.228, 5.328, 0.0], [-9.228, 5.328, 0.0], [0.0, 0.0, 48.397]], "sites_fractional": [["Si", 0.0042, 0.5035, 0.5643], ["Si", 0.1733, 0.8391, 0.567], ["Si", 0.0027, 0.9991, 0.5668], ["Si", 0.1661, 0.3367, 0.5684], ["Si", 0.3385, 0.6708, 0.5687], ["Si", 0.3354, 0.1704, 0.5645], ["Si", 0.5022, 0.5031, 0.5679], ["Si", 0.6733, 0.8356, 0.5689], ["Si", 0.5055, 0.0046, 0.5649], ["Si", 0.6656, 0.335, 0.5644], ["Si", 0.8368, 0.6696, 0.5659], ["Si", 0.8318, 0.1732, 0.5662], ["C", 0.1725, 0.6717, 0.554], ["C", 0.3368, 0.0028, 0.5526], ["C", 0.1672, 0.17, 0.5539], ["C", 0.3344, 0.5024, 0.5548], ["C", 0.5053, 0.8357, 0.5546], ["C", 0.5008, 0.3376, 0.5528], ["C", 0.6697, 0.6692, 0.5542], ["C", 0.8358, 0.0037, 0.5545], ["C", 0.6668, 0.17, 0.552], ["C", 0.8352, 0.5024, 0.5525], ["C", 0.0042, 0.8339, 0.5535], ["C", 0.0023, 0.3359, 0.5532], ["Si", 0.1682, 0.6679, 0.5145], ["Si", 0.3336, 0.0001, 0.5138], ["Si", 0.1663, 0.1677, 0.5146], ["Si", 0.3333, 0.5004, 0.5152], ["Si", 0.5011, 0.8332, 0.5149], ["Si", 0.4999, 0.3344, 0.514], ["Si", 0.6669, 0.6673, 0.5147], ["Si", 0.8333, 0.0003, 0.515], ["Si", 0.6666, 0.167, 0.5136], ["Si", 0.8335, 0.5006, 0.5138], ["Si", 0.0007, 0.8333, 0.5143], ["Si", 0.0008, 0.3334, 0.5142], ["C", 0.1667, 0.5, 0.5013], ["C", 0.3333, 0.8333, 0.5013], ["C", 0.1667, 1.0, 0.5013], ["C", 0.3333, 0.3333, 0.5013], ["C", 0.5, 0.6667, 0.5013], ["C", 0.5, 0.1667, 0.5013], ["C", 0.6667, 0.5, 0.5013], ["C", 0.8333, 0.8333, 0.5013], ["C", 0.6667, 1.0, 0.5013], ["C", 0.8333, 0.3333, 0.5013], ["C", 0.0, 0.6667, 0.5013], ["C", 0.0, 0.1667, 0.5013], ["Si", 0.1667, 0.5, 0.4622], ["Si", 0.3333, 0.8333, 0.4622], ["Si", 0.1667, 1.0, 0.4622], ["Si", 0.3333, 0.3333, 0.4622], ["Si", 0.5, 0.6667, 0.4622], ["Si", 0.5, 0.1667, 0.4622], ["Si", 0.6667, 0.5, 0.4622], ["Si", 0.8333, 0.8333, 0.4622], ["Si", 0.6667, 1.0, 0.4622], ["Si", 0.8333, 0.3333, 0.4622], ["Si", 0.0, 0.6667, 0.4622], ["Si", 0.0, 0.1667, 0.4622], ["C", 0.1667, 0.6667, 0.4492], ["C", 0.3333, 0.0, 0.4492], ["C", 0.1667, 0.1667, 0.4492], ["C", 0.3333, 0.5, 0.4492], ["C", 0.5, 0.8333, 0.4492], ["C", 0.5, 0.3333, 0.4492], ["C", 0.6667, 0.6667, 0.4492], ["C", 0.8333, 0.0, 0.4492], ["C", 0.6667, 0.1667, 0.4492], ["C", 0.8333, 0.5, 0.4492], ["C", 0.0, 0.8333, 0.4492], ["C", 0.0, 0.3333, 0.4492], ["Si", 0.1667, 0.6667, 0.4102], ["Si", 0.3333, 0.0, 0.4102], ["Si", 0.1667, 0.1667, 0.4102], ["Si", 0.3333, 0.5, 0.4102], ["Si", 0.5, 0.8333, 0.4102], ["Si", 0.5, 0.3333, 0.4102], ["Si", 0.6667, 0.6667, 0.4102], ["Si", 0.8333, 0.0, 0.4102], ["Si", 0.6667, 0.1667, 0.4102], ["Si", 0.8333, 0.5, 0.4102], ["Si", 0.0, 0.8333, 0.4102], ["Si", 0.0, 0.3333, 0.4102], ["C", 1.0, 0.5, 0.3973], ["C", 0.1667, 0.8333, 0.3973], ["C", 0.0, 0.0, 0.3973], ["C", 0.1667, 0.3333, 0.3973], ["C", 0.3333, 0.6667, 0.3973], ["C", 0.3333, 0.1667, 0.3973], ["C", 0.5, 0.5, 0.3973], ["C", 0.6667, 0.8333, 0.3973], ["C", 0.5, 1.0, 0.3973], ["C", 0.6667, 0.3333, 0.3973], ["C", 0.8333, 0.6667, 0.3973], ["C", 0.8333, 0.1667, 0.3973], ["Si", 1.0, 0.5, 0.3581], ["Si", 0.1667, 0.8333, 0.3581], ["Si", 0.0, 0.0, 0.3581], ["Si", 0.1667, 0.3333, 0.3581], ["Si", 0.3333, 0.6667, 0.3581], ["Si", 0.3333, 0.1667, 0.3581], ["Si", 0.5, 0.5, 0.3581], ["Si", 0.6667, 0.8333, 0.3581], ["Si", 0.5, 1.0, 0.3581], ["Si", 0.6667, 0.3333, 0.3581], ["Si", 0.8333, 0.6667, 0.3581], ["Si", 0.8333, 0.1667, 0.3581], ["C", 0.1667, 0.6667, 0.3451], ["C", 0.3333, 0.0, 0.3451], ["C", 0.1667, 0.1667, 0.3451], ["C", 0.3333, 0.5, 0.3451], ["C", 0.5, 0.8333, 0.3451], ["C", 0.5, 0.3333, 0.3451], ["C", 0.6667, 0.6667, 0.3451], ["C", 0.8333, 0.0, 0.3451], ["C", 0.6667, 0.1667, 0.3451], ["C", 0.8333, 0.5, 0.3451], ["C", 0.0, 0.8333, 0.3451], ["C", 0.0, 0.3333, 0.3451], ["H", 0.1667, 0.6667, 0.323], ["H", 0.3333, 0.0, 0.323], ["H", 0.1667, 0.1667, 0.323], ["H", 0.3333, 0.5, 0.323], ["H", 0.5, 0.8333, 0.323], ["H", 0.5, 0.3333, 0.323], ["H", 0.6667, 0.6667, 0.323], ["H", 0.8333, 0.0, 0.323], ["H", 0.6667, 0.1667, 0.323], ["H", 0.8333, 0.5, 0.323], ["H", 0.0, 0.8333, 0.323], ["H", 0.0, 0.3333, 0.323], ["Si", 0.9994, 0.5006, 0.0002], ["Si", 0.17, 0.8366, 0.9995], ["Si", 0.998, 0.0005, 0.9985], ["Si", 0.1686, 0.3345, 0.0068], ["Si", 0.3347, 0.6699, 0.9991], ["Si", 0.3398, 0.1697, 0.9987], ["Si", 0.5047, 0.5012, 0.9964], ["Si", 0.6695, 0.8347, 0.9994], ["Si", 0.5033, 0.0023, 0.001], ["Si", 0.669, 0.3364, 0.002], ["Si", 0.8325, 0.6734, 0.9996], ["Si", 0.8317, 0.1626, 0.0011], ["C", 0.1666, 0.667, 0.0124], ["C", 0.3349, 0.0017, 0.013], ["C", 0.1679, 0.1664, 0.0118], ["C", 0.3364, 0.5025, 0.0114], ["C", 0.5016, 0.8335, 0.0129], ["C", 0.5014, 0.3362, 0.0128], ["C", 0.665, 0.6668, 0.0127], ["C", 0.8353, 0.0005, 0.0135], ["C", 0.6687, 0.168, 0.014], ["C", 0.8365, 0.5059, 0.0131], ["C", 0.0034, 0.8374, 0.0123], ["C", 0.0001, 0.3337, 0.0131], ["Si", 0.1665, 0.6673, 0.0518], ["Si", 0.3337, 0.0003, 0.0519], ["Si", 0.1666, 0.1656, 0.0522], ["Si", 0.3351, 0.5014, 0.0521], ["Si", 0.5004, 0.8333, 0.0519], ["Si", 0.5005, 0.3342, 0.0517], ["Si", 0.6661, 0.6662, 0.0515], ["Si", 0.8332, 0.9993, 0.0521], ["Si", 0.6663, 0.1662, 0.0526], ["Si", 0.834, 0.502, 0.0521], ["Si", 0.0004, 0.834, 0.0516], ["Si", 0.9995, 0.3334, 0.0529], ["C", 0.1667, 0.5, 0.0649], ["C", 0.3333, 0.8333, 0.0649], ["C", 0.1667, 1.0, 0.0649], ["C", 0.3333, 0.3333, 0.0649], ["C", 0.5, 0.6667, 0.0649], ["C", 0.5, 0.1667, 0.0649], ["C", 0.6667, 0.5, 0.0649], ["C", 0.8333, 0.8333, 0.0649], ["C", 0.6667, 1.0, 0.0649], ["C", 0.8333, 0.3333, 0.0649], ["C", 0.0, 0.6667, 0.0649], ["C", 0.0, 0.1667, 0.0649], ["Si", 0.1667, 0.5, 0.104], ["Si", 0.3333, 0.8333, 0.104], ["Si", 0.1667, 1.0, 0.104], ["Si", 0.3333, 0.3333, 0.104], ["Si", 0.5, 0.6667, 0.104], ["Si", 0.5, 0.1667, 0.104], ["Si", 0.6667, 0.5, 0.104], ["Si", 0.8333, 0.8333, 0.104], ["Si", 0.6667, 1.0, 0.104], ["Si", 0.8333, 0.3333, 0.104], ["Si", 0.0, 0.6667, 0.104], ["Si", 0.0, 0.1667, 0.104], ["C", 0.1667, 0.6667, 0.1171], ["C", 0.3333, 0.0, 0.1171], ["C", 0.1667, 0.1667, 0.1171], ["C", 0.3333, 0.5, 0.1171], ["C", 0.5, 0.8333, 0.1171], ["C", 0.5, 0.3333, 0.1171], ["C", 0.6667, 0.6667, 0.1171], ["C", 0.8333, 0.0, 0.1171], ["C", 0.6667, 0.1667, 0.1171], ["C", 0.8333, 0.5, 0.1171], ["C", 0.0, 0.8333, 0.1171], ["C", 0.0, 0.3333, 0.1171], ["Si", 0.1667, 0.6667, 0.1561], ["Si", 0.3333, 0.0, 0.1561], ["Si", 0.1667, 0.1667, 0.1561], ["Si", 0.3333, 0.5, 0.1561], ["Si", 0.5, 0.8333, 0.1561], ["Si", 0.5, 0.3333, 0.1561], ["Si", 0.6667, 0.6667, 0.1561], ["Si", 0.8333, 0.0, 0.1561], ["Si", 0.6667, 0.1667, 0.1561], ["Si", 0.8333, 0.5, 0.1561], ["Si", 0.0, 0.8333, 0.1561], ["Si", 0.0, 0.3333, 0.1561], ["C", 1.0, 0.5, 0.169], ["C", 0.1667, 0.8333, 0.169], ["C", 0.0, 0.0, 0.169], ["C", 0.1667, 0.3333, 0.169], ["C", 0.3333, 0.6667, 0.169], ["C", 0.3333, 0.1667, 0.169], ["C", 0.5, 0.5, 0.169], ["C", 0.6667, 0.8333, 0.169], ["C", 0.5, 1.0, 0.169], ["C", 0.6667, 0.3333, 0.169], ["C", 0.8333, 0.6667, 0.169], ["C", 0.8333, 0.1667, 0.169], ["Si", 1.0, 0.5, 0.2081], ["Si", 0.1667, 0.8333, 0.2081], ["Si", 0.0, 0.0, 0.2081], ["Si", 0.1667, 0.3333, 0.2081], ["Si", 0.3333, 0.6667, 0.2081], ["Si", 0.3333, 0.1667, 0.2081], ["Si", 0.5, 0.5, 0.2081], ["Si", 0.6667, 0.8333, 0.2081], ["Si", 0.5, 1.0, 0.2081], ["Si", 0.6667, 0.3333, 0.2081], ["Si", 0.8333, 0.6667, 0.2081], ["Si", 0.8333, 0.1667, 0.2081], ["C", 0.1667, 0.6667, 0.2211], ["C", 0.3333, 0.0, 0.2211], ["C", 0.1667, 0.1667, 0.2211], ["C", 0.3333, 0.5, 0.2211], ["C", 0.5, 0.8333, 0.2211], ["C", 0.5, 0.3333, 0.2211], ["C", 0.6667, 0.6667, 0.2211], ["C", 0.8333, 0.0, 0.2211], ["C", 0.6667, 0.1667, 0.2211], ["C", 0.8333, 0.5, 0.2211], ["C", 0.0, 0.8333, 0.2211], ["C", 0.0, 0.3333, 0.2211], ["H", 0.1667, 0.6667, 0.2432], ["H", 0.3333, 0.0, 0.2432], ["H", 0.1667, 0.1667, 0.2432], ["H", 0.3333, 0.5, 0.2432], ["H", 0.5, 0.8333, 0.2432], ["H", 0.5, 0.3333, 0.2432], ["H", 0.6667, 0.6667, 0.2432], ["H", 0.8333, 0.0, 0.2432], ["H", 0.6667, 0.1667, 0.2432], ["H", 0.8333, 0.5, 0.2432], ["H", 0.0, 0.8333, 0.2432], ["H", 0.0, 0.3333, 0.2432], ["O", 0.2755, 0.7473, 0.8553], ["O", 0.1808, 0.285, 0.7109], ["Al", 0.8232, 0.3182, 0.9528], ["O", 0.4847, 0.7783, 0.6721], ["Ca", 0.9986, 0.3821, 0.7894], ["O", 0.836, 0.6968, 0.9662], ["O", 0.1169, 0.6954, 0.6588], ["Al", 0.8359, 0.4941, 0.6105], ["O", 0.6911, 0.423, 0.8422], ["O", 0.8982, 0.5599, 0.7034], ["Ca", 0.1568, 0.5445, 0.6299], ["O", 0.4922, 0.435, 0.6678], ["Ca", 0.359, 0.0435, 0.8085], ["Ca", 0.6974, 0.6447, 0.8386], ["Ca", 0.2133, 0.6392, 0.8956], ["Al", 0.5811, 0.8452, 0.797], ["Ca", 0.9791, 0.6535, 0.9399], ["O", 0.7235, 0.5646, 0.9083], ["O", 0.7048, 0.8751, 0.8245], ["Al", 0.0861, 0.3126, 0.8571], ["O", 0.3419, 0.1649, 0.5985], ["Al", 0.84, 0.8485, 0.9443], ["O", 0.8427, 0.0055, 0.7167], ["O", 0.6771, 0.0881, 0.8677], ["O", 0.7548, 0.5934, 0.7938], ["O", 0.0366, 0.4067, 0.6883], ["O", 0.8209, 0.4557, 0.6458], ["Ca", 0.2822, 0.6913, 0.7638], ["O", 0.3582, 0.0962, 0.8514], ["O", 0.3593, 0.0872, 0.7612], ["O", 0.9736, 0.8407, 0.9191], ["Ca", 0.7614, 0.1377, 0.8233], ["O", 0.6908, 0.8488, 0.9662], ["O", 0.5037, 0.4998, 0.6014], ["Ca", 0.3353, 0.3227, 0.6274], ["O", 0.1316, 0.0324, 0.8113], ["O", 0.9955, 0.5073, 0.5984], ["O", 0.7629, 0.3133, 0.79], ["Ca", 0.6397, 0.0076, 0.6947], ["Ca", 0.9439, 0.1187, 0.6227], ["Ca", 0.2886, 0.7641, 0.6931], ["O", 0.8404, 0.6555, 0.6008], ["Al", 0.3569, 0.0239, 0.6137], ["Al", 0.3493, 0.8431, 0.9517], ["O", 0.5203, 0.5912, 0.8667], ["O", 0.9816, 0.4771, 0.9661], ["O", 0.1856, 0.835, 0.9649], ["Al", 0.3991, 0.268, 0.7651], ["O", 0.4005, 0.0641, 0.6481], ["Ca", 0.9575, 0.6563, 0.7648], ["O", 0.0963, 0.625, 0.7943], ["Al", 0.9071, 0.4016, 0.7124], ["O", 0.9909, 0.9984, 0.9647], ["Ca", 0.4854, 0.6024, 0.6958], ["Ca", 0.0771, 0.1149, 0.7431], ["O", 0.0219, 0.4214, 0.7414], ["Al", 0.1566, 0.4308, 0.7171], ["Ca", 0.7803, 0.9467, 0.871], ["Ca", 0.3483, 0.588, 0.8402], ["Ca", 0.6739, 0.2013, 0.6336], ["O", 0.5413, 0.9861, 0.7955], ["Al", 0.6832, 0.4064, 0.8057], ["O", 0.4997, 0.9937, 0.9672], ["Al", 0.7757, 0.8538, 0.7382], ["O", 0.4445, 0.9644, 0.7212], ["Ca", 0.6473, 0.4367, 0.7033], ["O", 0.1617, 0.7796, 0.7375], ["Al", 0.9335, 0.6036, 0.6669], ["Ca", 0.3068, 0.1968, 0.6839], ["Ca", 0.1847, 0.0689, 0.9317], ["Ca", 0.6107, 0.1426, 0.7562], ["Ca", 0.123, 0.0156, 0.8581], ["O", 0.2179, 0.3303, 0.831], ["O", 0.189, 0.0181, 0.7126], ["O", 0.7687, 0.0861, 0.6561], ["Ca", 0.567, 0.5825, 0.7667], ["O", 0.3402, 0.6776, 0.6025], ["O", 0.5047, 0.4988, 0.9634], ["O", 0.9688, 0.153, 0.7936], ["O", 0.4986, 0.3138, 0.796], ["Ca", 0.6709, 0.6424, 0.6326], ["O", 0.8771, 0.7339, 0.6632], ["Al", 0.1495, 0.2036, 0.804], ["O", 0.7571, 0.2667, 0.9205], ["O", 0.8179, 0.1863, 0.5991], ["Ca", 0.9771, 0.8107, 0.708], ["O", 0.7367, 0.863, 0.9155], ["O", 0.9664, 0.3673, 0.8414], ["O", 0.4378, 0.6651, 0.795], ["O", 0.9361, 0.8641, 0.7526], ["O", 0.201, 0.4492, 0.8794], ["O", 0.8308, 0.1714, 0.9675], ["O", 0.6853, 0.3379, 0.9687], ["O", 0.3325, 0.6821, 0.9656], ["Ca", 0.0637, 0.8933, 0.6359], ["Ca", 0.537, 0.3373, 0.9352], ["Ca", 0.9767, 0.1647, 0.6827], ["O", 0.5055, 0.0163, 0.5995], ["Ca", 0.664, 0.0154, 0.9317], ["O", 0.502, 0.3809, 0.7386], ["O", 0.3873, 0.8571, 0.9171], ["O", 0.3102, 0.5977, 0.7222], ["O", 0.6803, 0.8485, 0.7674], ["O", 0.361, 0.2258, 0.9048], ["Ca", 0.0467, 0.6284, 0.8398], ["Al", 0.8851, 0.7002, 0.8923], ["Al", 0.2889, 0.9653, 0.7334], ["O", 0.7283, 0.2626, 0.7144], ["Ca", 0.5251, 0.8557, 0.6288], ["O", 0.6751, 0.3471, 0.5984], ["O", 0.9906, 0.611, 0.8924], ["O", 0.908, 0.7864, 0.8601], ["O", 0.9998, 0.1294, 0.8661], ["O", 0.0033, 0.9832, 0.5999], ["Ca", 0.7939, 0.3427, 0.8766], ["O", 0.6785, 0.8279, 0.6028], ["O", 0.1236, 0.1322, 0.6537], ["Ca", 0.4371, 0.9714, 0.8732], ["O", 0.1566, 0.3372, 0.6027], ["Ca", 0.4326, 0.3286, 0.8629], ["Ca", 0.5533, 0.6257, 0.9121], ["Ca", 0.8956, 0.9107, 0.7974], ["O", 0.687, 0.6827, 0.7225], ["O", 0.1985, 0.8644, 0.6012], ["O", 0.2445, 0.2776, 0.7728], ["O", 0.3421, 0.1705, 0.9657]]}, "structure_after_r2scan": {"lattice_angstrom": [[9.228, 5.328, 0.0], [-9.228, 5.328, 0.0], [0.0, 0.0, 48.397]], "sites_fractional": [["Si", 0.0023, 0.5003, 0.5652], ["Si", 0.1692, 0.8344, 0.5671], ["Si", 0.9998, 0.9973, 0.5668], ["Si", 0.1643, 0.3327, 0.5682], ["Si", 0.3371, 0.6686, 0.5676], ["Si", 0.3327, 0.1661, 0.5654], ["Si", 0.4972, 0.4973, 0.5676], ["Si", 0.6693, 0.8343, 0.5679], ["Si", 0.5022, 0.0014, 0.5643], ["Si", 0.6635, 0.3321, 0.5636], ["Si", 0.8346, 0.6671, 0.5656], ["Si", 0.8291, 0.1698, 0.566], ["C", 0.1692, 0.6684, 0.5541], ["C", 0.3329, 0.9992, 0.5528], ["C", 0.166, 0.1667, 0.554], ["C", 0.3322, 0.4996, 0.5544], ["C", 0.5028, 0.8341, 0.5536], ["C", 0.4974, 0.333, 0.5527], ["C", 0.6666, 0.6658, 0.5543], ["C", 0.834, 0.0016, 0.5541], ["C", 0.6647, 0.1671, 0.5516], ["C", 0.8345, 0.5006, 0.5525], ["C", 0.0019, 0.8321, 0.5537], ["C", 0.0003, 0.3337, 0.5534], ["Si", 0.1674, 0.6672, 0.5146], ["Si", 0.3328, 0.9995, 0.514], ["Si", 0.1664, 0.1671, 0.5147], ["Si", 0.3328, 0.4997, 0.5151], ["Si", 0.5008, 0.833, 0.5146], ["Si", 0.4989, 0.3333, 0.514], ["Si", 0.6663, 0.6665, 0.5148], ["Si", 0.8333, 0.0002, 0.5149], ["Si", 0.6663, 0.1664, 0.5135], ["Si", 0.8337, 0.5003, 0.5138], ["Si", 0.0005, 0.833, 0.5144], ["Si", 0.0005, 0.3333, 0.5145], ["C", 0.1667, 0.5, 0.5013], ["C", 0.3333, 0.8333, 0.5013], ["C", 0.1667, 1.0, 0.5013], ["C", 0.3333, 0.3333, 0.5013], ["C", 0.5, 0.6667, 0.5013], ["C", 0.5, 0.1667, 0.5013], ["C", 0.6667, 0.5, 0.5013], ["C", 0.8333, 0.8333, 0.5013], ["C", 0.6667, 1.0, 0.5013], ["C", 0.8333, 0.3333, 0.5013], ["C", 0.0, 0.6667, 0.5013], ["C", 0.0, 0.1667, 0.5013], ["Si", 0.1667, 0.5, 0.4622], ["Si", 0.3333, 0.8333, 0.4622], ["Si", 0.1667, 1.0, 0.4622], ["Si", 0.3333, 0.3333, 0.4622], ["Si", 0.5, 0.6667, 0.4622], ["Si", 0.5, 0.1667, 0.4622], ["Si", 0.6667, 0.5, 0.4622], ["Si", 0.8333, 0.8333, 0.4622], ["Si", 0.6667, 1.0, 0.4622], ["Si", 0.8333, 0.3333, 0.4622], ["Si", 0.0, 0.6667, 0.4622], ["Si", 0.0, 0.1667, 0.4622], ["C", 0.1667, 0.6667, 0.4492], ["C", 0.3333, 0.0, 0.4492], ["C", 0.1667, 0.1667, 0.4492], ["C", 0.3333, 0.5, 0.4492], ["C", 0.5, 0.8333, 0.4492], ["C", 0.5, 0.3333, 0.4492], ["C", 0.6667, 0.6667, 0.4492], ["C", 0.8333, 0.0, 0.4492], ["C", 0.6667, 0.1667, 0.4492], ["C", 0.8333, 0.5, 0.4492], ["C", 0.0, 0.8333, 0.4492], ["C", 0.0, 0.3333, 0.4492], ["Si", 0.1667, 0.6667, 0.4102], ["Si", 0.3333, 0.0, 0.4102], ["Si", 0.1667, 0.1667, 0.4102], ["Si", 0.3333, 0.5, 0.4102], ["Si", 0.5, 0.8333, 0.4102], ["Si", 0.5, 0.3333, 0.4102], ["Si", 0.6667, 0.6667, 0.4102], ["Si", 0.8333, 0.0, 0.4102], ["Si", 0.6667, 0.1667, 0.4102], ["Si", 0.8333, 0.5, 0.4102], ["Si", 0.0, 0.8333, 0.4102], ["Si", 0.0, 0.3333, 0.4102], ["C", 1.0, 0.5, 0.3973], ["C", 0.1667, 0.8333, 0.3973], ["C", 0.0, 0.0, 0.3973], ["C", 0.1667, 0.3333, 0.3973], ["C", 0.3333, 0.6667, 0.3973], ["C", 0.3333, 0.1667, 0.3973], ["C", 0.5, 0.5, 0.3973], ["C", 0.6667, 0.8333, 0.3973], ["C", 0.5, 1.0, 0.3973], ["C", 0.6667, 0.3333, 0.3973], ["C", 0.8333, 0.6667, 0.3973], ["C", 0.8333, 0.1667, 0.3973], ["Si", 1.0, 0.5, 0.3581], ["Si", 0.1667, 0.8333, 0.3581], ["Si", 0.0, 0.0, 0.3581], ["Si", 0.1667, 0.3333, 0.3581], ["Si", 0.3333, 0.6667, 0.3581], ["Si", 0.3333, 0.1667, 0.3581], ["Si", 0.5, 0.5, 0.3581], ["Si", 0.6667, 0.8333, 0.3581], ["Si", 0.5, 1.0, 0.3581], ["Si", 0.6667, 0.3333, 0.3581], ["Si", 0.8333, 0.6667, 0.3581], ["Si", 0.8333, 0.1667, 0.3581], ["C", 0.1667, 0.6667, 0.3451], ["C", 0.3333, 0.0, 0.3451], ["C", 0.1667, 0.1667, 0.3451], ["C", 0.3333, 0.5, 0.3451], ["C", 0.5, 0.8333, 0.3451], ["C", 0.5, 0.3333, 0.3451], ["C", 0.6667, 0.6667, 0.3451], ["C", 0.8333, 0.0, 0.3451], ["C", 0.6667, 0.1667, 0.3451], ["C", 0.8333, 0.5, 0.3451], ["C", 0.0, 0.8333, 0.3451], ["C", 0.0, 0.3333, 0.3451], ["H", 0.1667, 0.6667, 0.323], ["H", 0.3333, 0.0, 0.323], ["H", 0.1667, 0.1667, 0.323], ["H", 0.3333, 0.5, 0.323], ["H", 0.5, 0.8333, 0.323], ["H", 0.5, 0.3333, 0.323], ["H", 0.6667, 0.6667, 0.323], ["H", 0.8333, 0.0, 0.323], ["H", 0.6667, 0.1667, 0.323], ["H", 0.8333, 0.5, 0.323], ["H", 0.0, 0.8333, 0.323], ["H", 0.0, 0.3333, 0.323], ["Si", 0.9978, 0.4989, 0.9998], ["Si", 0.167, 0.8358, 0.0012], ["Si", 0.9949, 0.9964, 0.9979], ["Si", 0.1666, 0.3324, 0.0067], ["Si", 0.3332, 0.6668, 0.9995], ["Si", 0.3367, 0.1673, 0.9987], ["Si", 0.501, 0.498, 0.9968], ["Si", 0.6679, 0.832, 0.9998], ["Si", 0.4994, 0.9978, 0.9999], ["Si", 0.667, 0.3338, 0.0014], ["Si", 0.8307, 0.6687, 0.9991], ["Si", 0.8312, 0.1622, 0.001], ["C", 0.1651, 0.6651, 0.0126], ["C", 0.3346, 0.0008, 0.0132], ["C", 0.165, 0.1637, 0.0116], ["C", 0.3344, 0.5002, 0.0119], ["C", 0.5003, 0.8317, 0.0128], ["C", 0.4999, 0.3337, 0.0126], ["C", 0.6639, 0.6641, 0.0126], ["C", 0.8339, 0.9993, 0.0132], ["C", 0.6655, 0.1645, 0.0133], ["C", 0.8344, 0.5025, 0.0129], ["C", 0.9996, 0.8343, 0.0126], ["C", 0.9991, 0.3327, 0.0131], ["Si", 0.1659, 0.6664, 0.0518], ["Si", 0.3343, 0.0006, 0.0519], ["Si", 0.1659, 0.1651, 0.0521], ["Si", 0.3346, 0.5008, 0.0522], ["Si", 0.5002, 0.8333, 0.0517], ["Si", 0.5004, 0.3337, 0.0515], ["Si", 0.666, 0.6655, 0.0514], ["Si", 0.8332, 0.9992, 0.0519], ["Si", 0.6654, 0.1651, 0.0521], ["Si", 0.8337, 0.5016, 0.0519], ["Si", 0.9992, 0.8334, 0.0517], ["Si", 0.9994, 0.3333, 0.0528], ["C", 0.1667, 0.5, 0.0649], ["C", 0.3333, 0.8333, 0.0649], ["C", 0.1667, 1.0, 0.0649], ["C", 0.3333, 0.3333, 0.0649], ["C", 0.5, 0.6667, 0.0649], ["C", 0.5, 0.1667, 0.0649], ["C", 0.6667, 0.5, 0.0649], ["C", 0.8333, 0.8333, 0.0649], ["C", 0.6667, 1.0, 0.0649], ["C", 0.8333, 0.3333, 0.0649], ["C", 0.0, 0.6667, 0.0649], ["C", 0.0, 0.1667, 0.0649], ["Si", 0.1667, 0.5, 0.104], ["Si", 0.3333, 0.8333, 0.104], ["Si", 0.1667, 1.0, 0.104], ["Si", 0.3333, 0.3333, 0.104], ["Si", 0.5, 0.6667, 0.104], ["Si", 0.5, 0.1667, 0.104], ["Si", 0.6667, 0.5, 0.104], ["Si", 0.8333, 0.8333, 0.104], ["Si", 0.6667, 1.0, 0.104], ["Si", 0.8333, 0.3333, 0.104], ["Si", 0.0, 0.6667, 0.104], ["Si", 0.0, 0.1667, 0.104], ["C", 0.1667, 0.6667, 0.1171], ["C", 0.3333, 0.0, 0.1171], ["C", 0.1667, 0.1667, 0.1171], ["C", 0.3333, 0.5, 0.1171], ["C", 0.5, 0.8333, 0.1171], ["C", 0.5, 0.3333, 0.1171], ["C", 0.6667, 0.6667, 0.1171], ["C", 0.8333, 0.0, 0.1171], ["C", 0.6667, 0.1667, 0.1171], ["C", 0.8333, 0.5, 0.1171], ["C", 0.0, 0.8333, 0.1171], ["C", 0.0, 0.3333, 0.1171], ["Si", 0.1667, 0.6667, 0.1561], ["Si", 0.3333, 0.0, 0.1561], ["Si", 0.1667, 0.1667, 0.1561], ["Si", 0.3333, 0.5, 0.1561], ["Si", 0.5, 0.8333, 0.1561], ["Si", 0.5, 0.3333, 0.1561], ["Si", 0.6667, 0.6667, 0.1561], ["Si", 0.8333, 0.0, 0.1561], ["Si", 0.6667, 0.1667, 0.1561], ["Si", 0.8333, 0.5, 0.1561], ["Si", 0.0, 0.8333, 0.1561], ["Si", 0.0, 0.3333, 0.1561], ["C", 1.0, 0.5, 0.169], ["C", 0.1667, 0.8333, 0.169], ["C", 0.0, 0.0, 0.169], ["C", 0.1667, 0.3333, 0.169], ["C", 0.3333, 0.6667, 0.169], ["C", 0.3333, 0.1667, 0.169], ["C", 0.5, 0.5, 0.169], ["C", 0.6667, 0.8333, 0.169], ["C", 0.5, 1.0, 0.169], ["C", 0.6667, 0.3333, 0.169], ["C", 0.8333, 0.6667, 0.169], ["C", 0.8333, 0.1667, 0.169], ["Si", 1.0, 0.5, 0.2081], ["Si", 0.1667, 0.8333, 0.2081], ["Si", 0.0, 0.0, 0.2081], ["Si", 0.1667, 0.3333, 0.2081], ["Si", 0.3333, 0.6667, 0.2081], ["Si", 0.3333, 0.1667, 0.2081], ["Si", 0.5, 0.5, 0.2081], ["Si", 0.6667, 0.8333, 0.2081], ["Si", 0.5, 1.0, 0.2081], ["Si", 0.6667, 0.3333, 0.2081], ["Si", 0.8333, 0.6667, 0.2081], ["Si", 0.8333, 0.1667, 0.2081], ["C", 0.1667, 0.6667, 0.2211], ["C", 0.3333, 0.0, 0.2211], ["C", 0.1667, 0.1667, 0.2211], ["C", 0.3333, 0.5, 0.2211], ["C", 0.5, 0.8333, 0.2211], ["C", 0.5, 0.3333, 0.2211], ["C", 0.6667, 0.6667, 0.2211], ["C", 0.8333, 0.0, 0.2211], ["C", 0.6667, 0.1667, 0.2211], ["C", 0.8333, 0.5, 0.2211], ["C", 0.0, 0.8333, 0.2211], ["C", 0.0, 0.3333, 0.2211], ["H", 0.1667, 0.6667, 0.2432], ["H", 0.3333, 0.0, 0.2432], ["H", 0.1667, 0.1667, 0.2432], ["H", 0.3333, 0.5, 0.2432], ["H", 0.5, 0.8333, 0.2432], ["H", 0.5, 0.3333, 0.2432], ["H", 0.6667, 0.6667, 0.2432], ["H", 0.8333, 0.0, 0.2432], ["H", 0.6667, 0.1667, 0.2432], ["H", 0.8333, 0.5, 0.2432], ["H", 0.0, 0.8333, 0.2432], ["H", 0.0, 0.3333, 0.2432], ["O", 0.2032, 0.6854, 0.8566], ["O", 0.0807, 0.2261, 0.7161], ["Al", 0.8223, 0.3197, 0.9518], ["O", 0.371, 0.7184, 0.6657], ["Ca", 0.9098, 0.329, 0.7924], ["O", 0.8347, 0.6859, 0.9655], ["O", 0.0593, 0.6864, 0.6617], ["Al", 0.8292, 0.4888, 0.6103], ["O", 0.5905, 0.3565, 0.8459], ["O", 0.8224, 0.5222, 0.7038], ["Ca", 0.1747, 0.6072, 0.6317], ["O", 0.4113, 0.3868, 0.6738], ["Ca", 0.2596, 0.963, 0.8116], ["Ca", 0.6155, 0.582, 0.8454], ["Ca", 0.1546, 0.57, 0.8964], ["Al", 0.4904, 0.7837, 0.7985], ["Ca", 0.0055, 0.6683, 0.9392], ["O", 0.6637, 0.5288, 0.9075], ["O", 0.6142, 0.8107, 0.8256], ["Al", 0.9944, 0.2501, 0.8569], ["O", 0.3365, 0.1554, 0.5998], ["Al", 0.8286, 0.833, 0.9443], ["O", 0.7706, 0.9338, 0.7175], ["O", 0.5845, 0.0333, 0.8696], ["O", 0.6518, 0.5267, 0.7973], ["O", 0.9596, 0.3619, 0.6908], ["O", 0.7896, 0.4398, 0.6448], ["Ca", 0.1861, 0.6248, 0.7662], ["O", 0.2397, 0.0131, 0.8546], ["O", 0.2752, 0.0188, 0.7657], ["O", 0.9443, 0.8143, 0.917], ["Ca", 0.6793, 0.0739, 0.8251], ["O", 0.6867, 0.8416, 0.9666], ["O", 0.4927, 0.4864, 0.6012], ["Ca", 0.3238, 0.3146, 0.6288], ["O", 0.036, 0.9685, 0.8123], ["O", 0.9929, 0.5057, 0.5995], ["O", 0.6739, 0.2561, 0.793], ["Ca", 0.5255, 0.0079, 0.6874], ["Ca", 0.9497, 0.1279, 0.6229], ["Ca", 0.2024, 0.7071, 0.6976], ["O", 0.8384, 0.6537, 0.6006], ["Al", 0.3484, 0.0104, 0.6142], ["Al", 0.3294, 0.8276, 0.9524], ["O", 0.4642, 0.6102, 0.8744], ["O", 0.9807, 0.4774, 0.9655], ["O", 0.1807, 0.8392, 0.9671], ["Al", 0.3133, 0.198, 0.7705], ["O", 0.4088, 0.0375, 0.648], ["Ca", 0.8677, 0.597, 0.7661], ["O", 0.0064, 0.5734, 0.7968], ["Al", 0.8305, 0.3634, 0.7134], ["O", 0.9844, 0.9858, 0.9639], ["Ca", 0.4164, 0.5796, 0.6935], ["Ca", 0.9817, 0.0534, 0.7471], ["O", 0.9431, 0.3885, 0.7437], ["Al", 0.074, 0.3818, 0.7198], ["Ca", 0.6604, 0.872, 0.8718], ["Ca", 0.2774, 0.5333, 0.8424], ["Ca", 0.6631, 0.1928, 0.6309], ["O", 0.4574, 0.9286, 0.7974], ["Al", 0.5873, 0.3422, 0.8091], ["O", 0.4888, 0.9802, 0.9655], ["Al", 0.6852, 0.7884, 0.7401], ["O", 0.3593, 0.9209, 0.7209], ["Ca", 0.5676, 0.3983, 0.708], ["O", 0.0819, 0.7254, 0.7397], ["Al", 0.8741, 0.5791, 0.6684], ["Ca", 0.224, 0.1728, 0.6921], ["Ca", 0.1845, 0.0312, 0.9329], ["Ca", 0.5262, 0.0891, 0.7581], ["Ca", 0.01, 0.9459, 0.8592], ["O", 0.1251, 0.2744, 0.8305], ["O", 0.1089, 0.9745, 0.7174], ["O", 0.7022, 0.0412, 0.6563], ["Ca", 0.4671, 0.5182, 0.768], ["O", 0.3436, 0.6799, 0.601], ["O", 0.4932, 0.4923, 0.9637], ["O", 0.8789, 0.094, 0.793], ["O", 0.3988, 0.2328, 0.803], ["Ca", 0.6621, 0.6508, 0.6273], ["O", 0.8195, 0.71, 0.6632], ["Al", 0.0568, 0.1407, 0.8051], ["O", 0.7478, 0.2478, 0.9209], ["O", 0.8134, 0.1794, 0.599], ["Ca", 0.8979, 0.7801, 0.7084], ["O", 0.7139, 0.842, 0.9166], ["O", 0.8813, 0.3169, 0.8432], ["O", 0.3446, 0.6046, 0.7967], ["O", 0.8429, 0.7951, 0.755], ["O", 0.1206, 0.3677, 0.8806], ["O", 0.8342, 0.1753, 0.9674], ["O", 0.6826, 0.335, 0.9681], ["O", 0.33, 0.6751, 0.9659], ["Ca", 0.0268, 0.8707, 0.6366], ["Ca", 0.5246, 0.3228, 0.9355], ["Ca", 0.8877, 0.1034, 0.6851], ["O", 0.4983, 0.01, 0.5985], ["Ca", 0.6785, 0.017, 0.9343], ["O", 0.4296, 0.3087, 0.745], ["O", 0.2733, 0.798, 0.9189], ["O", 0.2367, 0.5435, 0.724], ["O", 0.5879, 0.7855, 0.7688], ["O", 0.3629, 0.1717, 0.9054], ["Ca", 0.973, 0.5795, 0.843], ["Al", 0.8351, 0.6519, 0.8947], ["Al", 0.2044, 0.9116, 0.7363], ["O", 0.6515, 0.2217, 0.7149], ["Ca", 0.5179, 0.8557, 0.6295], ["O", 0.6715, 0.344, 0.5972], ["O", 0.9401, 0.5651, 0.8963], ["O", 0.8424, 0.7083, 0.86], ["O", 0.8841, 0.0616, 0.861], ["O", 0.9975, 0.9835, 0.6], ["Ca", 0.7083, 0.2818, 0.8774], ["O", 0.6703, 0.8286, 0.6017], ["O", 0.0661, 0.0896, 0.6578], ["Ca", 0.3456, 0.916, 0.8772], ["O", 0.1542, 0.3243, 0.6022], ["Ca", 0.351, 0.2429, 0.8634], ["Ca", 0.5208, 0.6132, 0.9198], ["Ca", 0.8006, 0.843, 0.7989], ["O", 0.5909, 0.6167, 0.7245], ["O", 0.1882, 0.8516, 0.6022], ["O", 0.1617, 0.2153, 0.775], ["O", 0.3349, 0.1661, 0.9658]]}, "definitions": "The barrier for holes is the channel's valence edge less the insulator's, and that for electrons is the insulator's conduction edge less the channel's. By our own rule, the glass's valence edge passes over one filled level for every 20 anions, which in oxides usually puts it 0.2 to 0.7 eV under the highest, and with nitrogen can put it further. Its conduction edge passes over up to as many empty levels that are spread over fewer than ten atoms.", "run_times": ["r²SCAN and HSE06 on the channel's crystal (8 atoms): 8 s on 16 vCPUs (Intel Xeon).", "melt, quench and vibrations of the glass with PET-MAD, 6 runs (116 atoms): 1,738 to 2,181 s each on 4 vCPUs (AMD EPYC, Intel Xeon).", "r²SCAN relaxation of the glass in the DFT code, 6 runs (116 atoms): 203 to 557 s each on 16 vCPUs (Intel Xeon).", "levels of the glass in the DFT code, once with HSE06 and twice with dielectric-dependent PBE0, 6 runs (116 atoms): 279 to 440 s each on 16 vCPUs (AMD EPYC, Intel Xeon).", "melt and quench of the insulator on the channel with PET-MAD, 10 runs (294 atoms): 1,070 to 1,887 s each on 16 vCPUs (AMD EPYC, Intel Xeon).", "r²SCAN relaxation of the stack in the DFT code, 10 runs (390 atoms): 226 to 689 s each on 16 vCPUs (AMD EPYC, Intel Xeon)."]}